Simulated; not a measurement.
{"material": "amorphous Si₅₃Mg₂₃Y₁₉B₅ oxide", "family": "silicate glasses and oxynitrides", "design": {"base": "Si", "second": "Mg", "second_percent": 23, "third": "Y", "third_percent": 19, "fourth": "B", "fourth_percent": 5, "nitrogen": 0}, "nominal_atomic_percent": {"B": 1.89, "Mg": 8.68, "O": 62.26, "Si": 20.0, "Y": 7.17}, "method": "One cell of this glass, which learned potentials quenched from the melt and DFT then relaxed. One cell's values scatter about the glass's. Springs kept the hot anions from pairing. So fast a quench leaves more disorder than a real glass has, and the composition may really crystallise or unmix. VASP then calculated the cells in r²SCAN+rVV10 at one k-point, without spin. A cell counts as relaxed if no force is over 0.15 eV/Å. A learned potential proposes how the ions follow a strain or a field, and directions in which it slides are pinned. That can leave one cell's modulus a fifth too high. The moduli are Voigt's averages, an upper bound. Neighbours are counted within 1.32 times the cation's usual distance to its three nearest anions, and their means are over the cations. The mean bond length averages each kind of bond's median. The formation energy is from the elements' crystals and molecules, whose runs had their own cutoff and k-meshes, with no correction. The electrons' responses are plain r²SCAN's. The spectrum is of independent electrons on a finer mesh, with the empty bands raised by HSE06's shift. Tauc's line is fitted where α is 30,000 to 200,000 per cm, and no gap is given where it ends well below the cells' lowest transitions. The index is at 633 nm, from ε∞ in a finite field, with that spectrum's dispersion.", "check_against_measurements": {"summary": "Against measurements on dense films and bulk glasses of oxides and oxynitrides, this method's mean error, and its root-mean-square error in a change, were: density 1% low and 5% (45 cases); Young's modulus 18% low and 21% (29 cases); index 1% high and 3% (34 cases); dielectric constant κ 3% low and 37% (76 cases); Tauc gap 13% low and 23% (31 cases, and 1 with no value). Over amorphous materials of all sorts, they were 1% high and 2% for 50 bond lengths, and 1% high and 13% for 53 coordination numbers. No formation energy or thermal conductivity was compared.", "properties": {"density": {"bar": "met", "least_change_taken_as_resolved": "12%"}, "Young's modulus": {"bar": "missed, with an error in a change of 21% (23% among films), against a bar of 11% and 64% for predicting no change", "least_change_taken_as_resolved": "26%"}, "refractive index": {"bar": "missed, with an error in a change of 4.1% among films, against a bar of 3.5% and 19% for predicting no change", "least_change_taken_as_resolved": "7%"}, "dielectric constant κ": {"bar": "missed, with an error in a change of 37% (45% among films), against a bar of 15% and 90% for predicting no change", "least_change_taken_as_resolved": "57%"}, "Tauc gap": {"bar": "missed, with an error in a change of 23%, against a bar of 9% and 39% for predicting no change", "least_change_taken_as_resolved": "26%"}, "mean bond length": {"bar": "missed, with an error in a change of 2.7% among films, against a bar of 2% and 22% for predicting no change", "least_change_taken_as_resolved": "4%"}, "mean coordination number": {"bar": "missed, with an error in a change of 13% (15% among films), against a bar of 10% and 69% for predicting no change", "least_change_taken_as_resolved": "17%"}}}, "atoms_in_the_cell": {"B": 1, "Mg": 9, "O": 61, "Si": 20, "Y": 7}, "density_g_per_cm3": 3.194, "youngs_modulus_gpa": 95.661, "mean_coordination": 4.73, "mean_bond_length_angstrom": 1.91, "formation_energy_ev_per_atom": -3.13, "bulk_modulus_gpa": 68.969, "shear_modulus_gpa": 37.697, "failures": [], "structure_from_the_learned_potential": {"cubic_cell_side_angstrom": 10.772, "positions_angstrom": {"B": [[1.017, 8.491, 4.396]], "Mg": [[7.054, 1.422, 4.208], [5.382, 0.165, 9.865], [0.375, 8.906, 8.568], [6.642, 5.13, 0.501], [3.878, 3.018, 10.608], [9.155, 0.181, 7.972], [2.16, 2.86, 5.743], [5.662, 7.283, 2.912], [3.66, 1.394, 7.74]], "O": [[6.856, 1.333, 10.223], [2.222, 2.019, 0.624], [3.692, 0.337, 3.475], [9.522, 2.78, 6.145], [2.345, 7.094, 0.888], [0.895, 10.564, 10.363], [5.359, 0.43, 7.856], [8.813, 5.9, 0.603], [9.055, 0.967, 4.299], [4.711, 8.999, 2.895], [7.714, 10.3, 7.061], [8.551, 2.144, 8.397], [0.745, 1.216, 5.239], [5.339, 2.416, 3.471], [9.883, 10.138, 1.44], [7.023, 2.002, 6.267], [5.281, 5.022, 7.189], [5.683, 6.932, 4.84], [2.747, 2.863, 3.744], [7.138, 6.234, 2.301], [3.302, 5.856, 8.638], [4.975, 6.671, 0.53], [5.877, 0.033, 5.217], [6.962, 7.065, 7.147], [1.741, 1.83, 7.43], [8.516, 6.52, 5.351], [7.542, 8.7, 4.655], [3.786, 7.591, 6.59], [7.37, 1.684, 2.28], [5.567, 3.421, 0.926], [9.983, 5.302, 9.184], [0.098, 10.437, 7.342], [4.927, 0.905, 1.351], [10.761, 7.727, 10.326], [3.442, 0.64, 9.668], [4.058, 6.058, 2.794], [3.908, 1.88, 5.725], [10.616, 8.105, 5.082], [2.691, 10.223, 1.265], [9.583, 1.419, 10.556], [4.689, 8.072, 9.038], [9.978, 7.48, 7.507], [3.045, 4.687, 0.665], [10.734, 3.255, 3.977], [2.867, 4.545, 6.425], [9.497, 5.246, 3.123], [9.54, 7.727, 2.368], [3.898, 3.269, 8.661], [9.38, 9.776, 9.512], [7.761, 4.442, 7.172], [2.559, 10.322, 6.399], [10.754, 5.515, 5.623], [6.989, 8.181, 10.426], [8.325, 3.612, 10.622], [6.902, 5.668, 9.334], [1.41, 5.308, 3.486], [2.24, 7.949, 4.517], [0.735, 9.452, 3.48], [0.189, 4.357, 0.558], [2.03, 7.949, 8.655], [4.912, 9.447, 0.441]], "Si": [[10.744, 4.936, 4.097], [3.47, 7.488, 8.143], [8.16, 2.914, 7.0], [7.117, 7.382, 5.482], [10.134, 1.987, 4.869], [6.457, 0.398, 6.687], [5.417, 8.082, 10.491], [3.945, 1.833, 4.122], [10.011, 10.654, 10.721], [9.947, 6.906, 6.013], [8.197, 2.092, 10.041], [2.327, 0.52, 0.037], [3.567, 6.112, 1.273], [1.291, 0.484, 6.666], [3.829, 4.566, 7.736], [4.243, 10.247, 1.95], [9.583, 4.663, 10.59], [5.914, 2.142, 1.879], [8.732, 6.362, 2.218], [6.698, 5.55, 7.758]], "Y": [[8.695, 7.384, 9.417], [1.289, 6.078, 9.868], [9.245, 9.57, 3.607], [4.062, 9.479, 5.111], [1.591, 3.537, 2.04], [0.845, 8.632, 1.398], [3.349, 6.097, 4.875]]}}, "structure_relaxed_by_dft": {"cubic_cell_side_angstrom": 10.75, "positions_angstrom": {"B": [[0.99, 8.526, 4.406]], "Mg": [[7.061, 1.49, 4.161], [5.359, 0.114, 9.798], [0.38, 8.879, 8.57], [6.62, 5.135, 0.504], [3.867, 3.042, 10.575], [9.136, 0.171, 7.953], [2.161, 2.869, 5.736], [5.676, 7.286, 2.959], [3.664, 1.364, 7.708]], "O": [[6.783, 1.334, 10.191], [2.245, 2.006, 0.601], [3.671, 0.352, 3.466], [9.532, 2.748, 6.158], [2.352, 7.097, 0.884], [0.869, 10.541, 10.359], [5.382, 0.399, 7.793], [8.808, 5.876, 0.618], [9.04, 0.989, 4.258], [4.693, 8.98, 2.916], [7.755, 10.3, 6.927], [8.502, 2.126, 8.388], [0.758, 1.19, 5.238], [5.342, 2.413, 3.44], [9.815, 10.084, 1.443], [7.012, 2.04, 6.231], [5.298, 4.979, 7.188], [5.648, 6.801, 4.853], [2.758, 2.887, 3.747], [7.116, 6.223, 2.297], [3.318, 5.845, 8.626], [4.964, 6.634, 0.502], [5.889, 0.081, 5.134], [6.941, 7.059, 7.132], [1.745, 1.856, 7.422], [8.506, 6.516, 5.348], [7.415, 8.613, 4.542], [3.785, 7.595, 6.575], [7.381, 1.726, 2.229], [5.538, 3.435, 0.908], [9.974, 5.28, 9.175], [0.113, 10.416, 7.358], [4.918, 0.9, 1.348], [10.747, 7.714, 10.332], [3.421, 0.56, 9.606], [4.059, 6.052, 2.784], [3.919, 1.891, 5.72], [10.579, 8.125, 5.108], [2.679, 10.193, 1.266], [9.523, 1.397, 10.544], [4.695, 8.085, 9.021], [9.966, 7.459, 7.523], [3.019, 4.685, 0.652], [0.0, 3.249, 4.001], [2.874, 4.55, 6.404], [9.435, 5.182, 3.141], [9.557, 7.671, 2.41], [3.889, 3.242, 8.636], [9.335, 9.74, 9.486], [7.789, 4.455, 7.172], [2.592, 10.329, 6.44], [0.001, 5.524, 5.608], [6.989, 8.171, 10.439], [8.28, 3.601, 10.6], [6.892, 5.664, 9.329], [1.387, 5.329, 3.429], [2.217, 7.979, 4.501], [0.683, 9.489, 3.493], [0.18, 4.313, 0.579], [2.029, 7.928, 8.647], [4.898, 9.416, 0.463]], "Si": [[10.722, 4.934, 4.083], [3.474, 7.48, 8.134], [8.16, 2.92, 6.994], [7.071, 7.321, 5.459], [10.136, 1.973, 4.864], [6.472, 0.42, 6.61], [5.414, 8.057, 10.483], [3.952, 1.843, 4.116], [9.963, 10.61, 10.707], [9.933, 6.906, 6.021], [8.141, 2.079, 10.032], [2.322, 0.497, 0.023], [3.564, 6.102, 1.266], [1.298, 0.493, 6.682], [3.834, 4.55, 7.719], [4.231, 10.226, 1.954], [9.558, 4.63, 10.576], [5.903, 2.145, 1.839], [8.714, 6.325, 2.23], [6.7, 5.543, 7.751]], "Y": [[8.689, 7.363, 9.429], [1.289, 6.056, 9.854], [9.164, 9.547, 3.59], [4.063, 9.488, 5.113], [1.594, 3.511, 2.03], [0.844, 8.597, 1.44], [3.331, 6.11, 4.855]]}}, "run_times": ["melt and quench on the learned potential PET-MAD-S 1.6 (with VASP's single points, to correct its pressure), 6 runs (98 to 103 atoms): 5,877 to 7,697 s each on 4 vCPUs (AMD EPYC).", "r²SCAN+rVV10 relaxation in VASP, 6 runs (98 to 103 atoms): 305 to 717 s each on 16 vCPUs (AMD EPYC, Intel Xeon).", "r²SCAN response to a field in VASP, 4 runs (98 to 103 atoms): 745 to 1,787 s each on 16 vCPUs (AMD EPYC, Intel Xeon).", "r²SCAN+rVV10 force constants in VASP, 4 runs (98 to 103 atoms): 488 to 739 s each on 16 vCPUs (AMD EPYC, Intel Xeon).", "r²SCAN+rVV10 elastic constants in VASP, 6 runs (98 to 103 atoms): 703 to 1,165 s each on 16 vCPUs (AMD EPYC, Intel Xeon).", "HSE06 levels in VASP, 4 runs (98 to 103 atoms): 232 to 306 s each on 16 vCPUs (AMD EPYC).", "r²SCAN optical spectrum in VASP, 4 runs (98 to 103 atoms): 472 to 926 s each on 16 vCPUs (AMD EPYC, Intel Xeon)."]}